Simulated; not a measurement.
{"formula": "TbCrTeO6", "space_group": "P-31c", "property": "surface energy and band edges", "of": {"face": "(1 0 -1 2)", "termination": "2 O, with 2 O at 0.25 Å and CrTe at 0.62 Å beneath it as cut"}, "method": {"name": "r²SCAN+U (U = 1 eV on Cr) on a slab, with HSE06 for the band edges that are marked so", "program": "our DFT code"}, "notes": ["The cut breaks 5.9 Tb–O (2.31 Å), 3.0 Cr–O (1.99 Å) and 3.0 Te–O (1.93 Å) bonds per nm², for the two new faces together.", "With a U, the d or f electrons at a face may have several states, and no other was sought.", "The slab is bare and stoichiometric. A learned potential (PET-OMat) chose its cut and starting positions, from which r²SCAN+U relaxed it, with its middle held.", "The values leave out spin–orbit coupling.", "The remaining notes are on the crystal's structure and ground state.", "Tb is calculated as trivalent, with its 4f electrons held in the core, so their moment and levels are left out. Its PAW file is pslibrary's, regenerated with an added f projector that was set by agreement with VASP.", "Tb's filled 4f level can really lie above the anions' bands, and narrow the gap greatly.", "In our tests on oxides, the gap in r²SCAN with a U missed measured ones by 0.5 eV on average, and was about as often too wide as too narrow.", "The ground state's values with spin–orbit coupling are our DFT code's without it, plus the changes that VASP finds in r²SCAN+U, since our DFT code can't add it with our PAW files that hold 4f electrons in the core.", "r²SCAN+U can choose the wrong magnetic order, or give one to a crystal that really has none."], "caution": "Some of these results are doubtful; see the notes after them.", "structure": {"cell": {"a": 5.125, "c": 9.782}, "sites": [["Tb", "2b", 0, 0, 0], ["Cr", "2c", "1/3", "2/3", 0.25], ["Te", "2d", "2/3", "1/3", 0.25], ["O", "12i", 0.009, 0.3665, 0.6407]], "relaxed_in": "r²SCAN+U (U = 1 eV on Cr)", "starting_structure": "a calculated one from the Materials Project", "slab": {"atoms": 108, "thickness_A": 19.7, "surface_cell": {"a": 5.13, "b": 13.21, "gamma": 90.0}}}, "values": {"surface_energy_J_per_m2": null, "ionisation_energy_eV": null, "electron_affinity_eV": null}, "ground_state": {"method": "r²SCAN+U", "program": "our DFT code", "energy_above_hull_meV_per_atom": 0, "magnetic_order_without_4f_moments": "antiferromagnetic"}, "notes_on_the_results": {"notes": ["The slab, or the cell that it's set against, may not have kept the crystal's state of spins and orbitals, since the slab has under a quarter of that cell's gap. So its figures are unreliable, and none is given as a value.", "The remaining notes are on the crystal's structure and ground state.", "Learned potentials relaxed some other structures of this formula and put them higher, and DFT didn't calculate them, so one may still be lower."], "on_the_method": {"known_error": "None applies, since it gives no value."}}, "run_times": {"this_property": ["The learned potential PET-OMat, first guess at the structure, which DFT may not use (36 atoms): 18 s on 4 vCPUs (Intel Xeon).", "The learned potential PET-OMat, screening and relaxations of candidate slabs, 4 runs: from 2.1 min (at most 96 atoms, 1 face) to 15 min (at most 200 atoms, 8 faces) on 16 vCPUs (AMD EPYC), summing to 25 min.", "Our DFT code, r²SCAN+U relaxation in a fixed cell, 6 runs (spin-polarised, cell with vacuum): from 88 s (72 atoms, 8 k-points, 5 steps) to 3.5 min (108 atoms, 10 k-points, 6 steps) on 16 vCPUs (AMD EPYC), summing to 12 min.", "Our DFT code, r²SCAN+U single point, 12 runs (spin-polarised): from 18 s (36 atoms, 36 k-points) to 3.7 min (108 atoms, 18 k-points, cell with vacuum) on 16 vCPUs, summing to 17 min.", "Our DFT code, r²SCAN+U single point with band energies, 5 runs (spin-polarised): from 13 s (36 atoms, 18 k-points, bands at 1 k-point) to 6.2 min (108 atoms, 18 k-points, bands at 22 k-points, cell with vacuum) on 16 vCPUs (AMD EPYC), summing to 14 min.", "Our DFT code, HSE06 single point with band energies (36 atoms, 18 k-points, bands at 3 k-points, spin-polarised): 15 min on 16 vCPUs (AMD EPYC).", "Our DFT code, HSE06 single point, 2 runs (72 atoms, spin-polarised, cell with vacuum): 80 min (6 k-points) and 1.9 h (8 k-points) on 32 vCPUs (Intel Xeon).", "Our DFT code, HSE06 single point, unfinished (72 atoms, 6 k-points, spin-polarised, cell with vacuum): 5.0 h on 16 vCPUs (AMD EPYC).", "Together these used 205 vCPU-hours.", "These runs were for 3 cuts of its faces together."]}}